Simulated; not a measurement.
{"formula": "MgV4O8", "space_group": "Pm", "property": "electronic permittivity and Born charges", "method": {"name": "HSE06 perturbation theory, with the ions held, on the structure from r²SCAN+U (U = 1 eV on V), in its magnetic order", "program": "dft", "known_error": "In our tests of HSE06 on 15 magnetic insulators, beside four in which it gave no value or didn't finish, the electronic permittivity was typically 6% from the measured one, and no crystal's mean error was much over 10%, except in two compounds of Eu, whose values were 20 and 51% too high."}, "notes": ["The indices and the reflectance, at normal incidence, hold well below the gap and above the vibrations, and the polarisability is by Clausius and Mossotti's relation. A single permittivity is a mean over directions, and the single index and the reflectance follow from the mean electronic permittivity. The principal indices are listed lowest first, and the birefringence is their spread.", "Tensors have x along a and y in the plane of a and b, and a Born tensor is that of the atom at its site's listed position, with a row for each direction of the field. An element's sites are numbered in the structure's order.", "The structure's stability wasn't tested in HSE06.", "The remaining notes are on the crystal's structure and ground state.", "In our tests on oxides, the gap in r²SCAN with a U missed measured ones by 0.5 eV on average, and was about as often too wide as too narrow.", "r²SCAN+U can choose the wrong magnetic order, or give one to a crystal that really has none."], "caution": "Some of these results are doubtful; see the notes after them.", "values": {"electronic_permittivity": 5.79, "refractive_index": 2.41, "principal_refractive_indices": [2.167, 2.412, 2.617], "birefringence": 0.449, "reflectance_below_the_gap": 0.17, "electronic_polarisability_Å3_per_formula_unit": 20.2, "electronic_permittivity_tensor": [[5.63, 0, 1.07], [0, 5.82, 0], [1.07, 0, 5.91]], "born_charges_e": [{"site": "Mg", "mean": 2.28, "tensor": [[2.35, 0, 0.41], [0, 2.02, 0], [0.22, 0, 2.45]]}, {"site": "V1", "mean": 5.04, "tensor": [[3.89, 0, 1.48], [0, 5.6, 0], [1.86, 0, 5.64]]}, {"site": "V2", "mean": 3.97, "tensor": [[3.88, 0, -0.14], [0, 3.82, 0], [-0.63, 0, 4.2]]}, {"site": "V3", "mean": 4.76, "tensor": [[3.95, 0, 0.93], [0, 5.52, 0], [1.49, 0, 4.82]]}, {"site": "V4", "mean": 3.65, "tensor": [[3.6, 0, 0.25], [0, 3.74, 0], [-0.23, 0, 3.6]]}, {"site": "O1", "mean": -2.37, "tensor": [[-1.46, 0, -0.75], [0, -2.52, 0], [-0.99, 0, -3.12]]}, {"site": "O2", "mean": -2.45, "tensor": [[-1.98, 0, -0.49], [0, -2.04, 0], [0.44, 0, -3.35]]}, {"site": "O3", "mean": -2.6, "tensor": [[-2.6, 0, -1.58], [0, -2.67, 0], [-1.35, 0, -2.53]]}, {"site": "O4", "mean": -2.56, "tensor": [[-2.8, 0, 1.48], [0, -3.05, 0], [0.97, 0, -1.82]]}, {"site": "O5", "mean": -2.56, "tensor": [[-2.62, 0, 0.79], [0, -2.65, 0], [0.72, 0, -2.41]]}, {"site": "O6", "mean": -2.39, "tensor": [[-2.79, 0, -1.15], [0, -2.61, 0], [-1.49, 0, -1.78]]}, {"site": "O7", "mean": -2.39, "tensor": [[-2.11, 0, -0.61], [0, -2.08, 0], [-0.24, 0, -2.97]]}, {"site": "O8", "mean": -2.38, "tensor": [[-1.3, 0, -0.61], [0, -3.08, 0], [-0.77, 0, -2.75]]}]}, "structure": {"cell": {"a": 5.079, "b": 3.005, "c": 9.021, "beta": 89.36}, "sites": [["Mg", "1a", 0, 0, 0], ["V", "1a", 0.0001, 0, 0.3075], ["V", "1a", 0.6039, 0, 0.7773], ["V", "1b", 0.1146, 0.5, 0.5756], ["V", "1b", 0.5065, 0.5, 0.08], ["O", "1a", 0.2525, 0, 0.4465], ["O", "1a", 0.3714, 0, 0.9533], ["O", "1a", 0.71, 0, 0.1727], ["O", "1a", 0.9385, 0, 0.6717], ["O", "1b", 0.1506, 0.5, 0.1717], ["O", "1b", 0.4157, 0.5, 0.6862], ["O", "1b", 0.7829, 0.5, 0.9134], ["O", "1b", 0.8606, 0.5, 0.4178]], "relaxed_in": "r²SCAN+U (U = 1 eV on V)", "starting_structure": "a calculated one from the Materials Project"}, "ground_state": {"method": "r²SCAN+U", "program": "dft", "energy_above_hull_meV_per_atom": 81, "magnetic_order": "ferromagnetic"}, "notes_on_the_results": {"notes": ["Where the gap without exact exchange is narrow or closed, as it is here, HSE06's electronic permittivity can be far off.", "The remaining notes are on the crystal's structure and ground state.", "Another structure of this formula, one from the Materials Project in space group C2/m, lies 14 meV per atom below the crystal."]}, "run_times": {"this_property": ["HSE06 single point (13 atoms, 60 k-points, spin-polarised): 7.7 min on 16 vCPUs (AMD EPYC).", "HSE06 DFPT permittivity and Born charges with their ground state (13 atoms, 60 k-points, further k-points of its own for the field's response, spin-polarised): 3.8 min on 32 vCPUs (AMD EPYC).", "Together these used 4.1 vCPU-hours."]}}